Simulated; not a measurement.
{"formula": "MoF3", "space_group": "Pm-3m", "property": "refractive index and optical absorption", "method": {"name": "r²SCAN+U by independent particles, moved to HSE06's gap, without excitons, local fields, phonons or spin–orbit coupling", "program": "dft", "known_error": "We have no test on magnets, and in our tests on 54 other crystals with direct gaps over 1.2 eV, it missed the refractive index measured below the gap by 3% on average."}, "notes": ["Those differ slightly, which adds to the error of any difference between the runs, and can by itself fail a check.", "In a magnet one shift for all transitions is crude, and those within an ion's own shell, which colour many such crystals, are missing.", "The onsets share the error of HSE06's gap. In our one test on a magnet of a 4d or 5d metal HSE06's gap was about 2 eV wider than the measured one, and in 44 magnetic insulators of 3d metals it missed by 0.7 eV on average.", "The remaining notes are on the crystal's structure and ground state.", "A real form can lie above another if it is made at high pressure or temperature. DFT can also misrank two forms, as r²SCAN puts rutile above anatase, and hcp Co above bcc.", "The gap in r²SCAN+U may be too narrow, but a U on Mo or W can also open a gap in a crystal that is really a metal.", "r²SCAN+U can choose the wrong magnetic order, or give one to a crystal that really has none."], "structure": {"cell": {"a": 4.11}, "sites": [["Mo", "1a", 0, 0, 0], ["F", "3d", 0.5, 0, 0]], "relaxed_in": "r²SCAN+U (U = 2.7 eV on Mo)", "starting_structure": "a calculated one from the Materials Project"}, "values": {"refractive_index_at_long_wavelengths": 1.54, "electronic_permittivity": 2.38, "refractive_index_at_589_nm": 1.56, "abbe_number": 34, "onset_of_direct_absorption_at_1_per_μm_eV": 5.02, "onset_above_band_gap_eV": 0.96, "onset_of_direct_absorption_at_10_per_μm_eV": 5.06, "direct_absorption_at_589_nm_per_μm": 0, "efficiency_of_an_ideal_solar_cell_0.5_μm_thick_by_direct_absorption_percent": 0.0}, "ground_state": {"method": "r²SCAN+U", "program": "dft", "energy_above_hull_meV_per_atom": 28, "magnetic_order": "antiferromagnetic"}, "notes_on_the_results": {"notes": ["Every transition is moved down by 0.09 eV, which makes the least direct gap 4.09 eV, as in HSE06. The band gap in HSE06 is 4.06 eV, and without phonons nothing is absorbed between the two.", "The transition across r²SCAN+U's least direct gap is forbidden or nearly so: its Kane energy 2|p|²/m is under 0.01 eV. No transition at that point up to 3.0 eV higher has a mean Kane energy of 1 eV.", "Direct absorption that is under 1 per μm, but can still matter in a thick piece, begins at the least direct gap of 4.09 eV.", "Up to 11 eV, the mean ε₂, smoothed, has peaks of 3.9 at 5.2 eV and 4.3 at 9.6 eV.", "The remaining notes are on the crystal's structure and ground state.", "The crystal lies 28 meV per atom above another structure of this formula, a measured one (COD 4124659) in space group R-3c."]}, "run_times": {"this_property": ["HSE06 single point (8 atoms, 4×4×4 k-mesh, spin-polarised): 7 s on 16 vCPUs (AMD EPYC).", "PBEsol+U single point (8 atoms, 16 k-points, spin-polarised): 3 s on 4 vCPUs (AMD EPYC 9R45).", "HSE06 single point (8 atoms, 4×4×4 k-mesh, spin-polarised): 14 s on 16 vCPUs (AMD EPYC).", "r²SCAN+U single point with independent-particle optics, 2 runs (8 atoms, 7×7×7 k-mesh, spin-polarised): 16 s (1 k-point for the optics, 26 empty bands) and 1.7 min (39 empty bands) on 4 vCPUs (AMD EPYC).", "Together these used 14 vCPU-minutes."]}}